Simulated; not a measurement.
{"formula": "SrCoSeO6", "space_group": "C2", "property": "electric field gradients and quadrupole couplings", "method": {"name": "r²SCAN+U (U = 2.3 eV on Co)", "program": "dft", "known_error": "In our tests on 74 crystals, none a known magnet or with a U, 83 quadrupole couplings lay typically 10% from the measured ones, but small ones can be far off, and in four salts with nearly degenerate d orbitals Fe's Mössbauer splittings were mostly 1.6 to 3 times too large."}, "notes": ["The gradients are for atoms at rest. Vzz is the tensor's principal value of largest size. A coupling is the size of eQVzz/h, for the isotope's tabulated quadrupole moment Q (Stone, IAEA, INDC(NDS)-0833, 2021). A site's number counts its element's sites in the structure's order.", "The gradients are those of the magnetic state, whose order, uneven filling of the orbitals or slight distortion can give a site a gradient or an asymmetry that the structure's symmetry forbids. Where it makes a site's atoms differ, the largest is given. An NQR line leaves out the hyperfine field of that order, which would split it.", "The remaining notes are on the crystal's structure and ground state.", "The crystal's structure is within 0.1 Å of space group P312.", "In our tests on oxides, the gap in r²SCAN with a U missed measured ones by 0.5 eV on average, and was about as often too wide as too narrow.", "r²SCAN+U can choose the wrong magnetic order, or give one to a crystal that really has none.", "With a U, an order of the d orbitals can distort a crystal far more than it really does."], "caution": "Some of these results are doubtful; see the notes after them.", "structure": {"cell": {"a": 4.886, "b": 8.361, "c": 5.428, "beta": 90.7}, "sites": [["Sr", "2a", 0, 0, 0], ["Co", "2b", 0, 0.3296, 0.5], ["Se", "2b", 0, 0.6683, 0.5], ["O", "4c", 0.1179, 0.5067, 0.689], ["O", "4c", 0.1824, 0.808, 0.6902], ["O", "4c", 0.1986, 0.1918, 0.6909]], "relaxed_in": "r²SCAN+U (U = 2.3 eV on Co)", "starting_structure": "a calculated one from the Alexandria database"}, "values": {"sites": {"Sr": {"Vzz_1e21_V_per_m2": -8.48, "asymmetry": 0.05, "isotope": "87Sr", "quadrupole_coupling_size_MHz": 62.6, "highest_NQR_line_MHz": 10.4}, "Co": {"Vzz_1e21_V_per_m2": -14.4, "asymmetry": 0.36, "Vzz_axis": "at 83° to its shortest bond (to O)", "isotope": "59Co", "quadrupole_coupling_size_MHz": 146, "highest_NQR_line_MHz": 31.0}, "Se": {"Vzz_1e21_V_per_m2": 3.58, "asymmetry": 0.09}, "O1": {"Vzz_1e21_V_per_m2": -13.3, "asymmetry": 0.88, "isotope": "17O", "quadrupole_coupling_size_MHz": 8.22, "highest_NQR_line_MHz": 2.22}, "O2": {"Vzz_1e21_V_per_m2": -13.1, "asymmetry": 0.95, "isotope": "17O", "quadrupole_coupling_size_MHz": 8.14, "highest_NQR_line_MHz": 2.17}, "O3": {"Vzz_1e21_V_per_m2": -10.9, "asymmetry": 0.98, "isotope": "17O", "quadrupole_coupling_size_MHz": 6.77, "highest_NQR_line_MHz": 1.8}}}, "ground_state": {"method": "r²SCAN+U", "program": "dft", "energy_above_hull_meV_per_atom": 135, "magnetic_order": "ferromagnetic", "kind_of_order_is_decided_in_this_method": false}, "notes_on_the_results": {"notes": ["By Löwdin's projections, Co's d orbitals hold 7.08 electrons, and dxy + dx²−y² − (dxz + dyz)/2 − dz² is −0.52, with z along the axis of Vzz. These counts move charge from anions to cations, so they compare only between sites with like neighbours, and to about 0.03 electron. A positive imbalance makes Vzz more positive, but uneven p orbitals, which aren't counted, often outweigh it.", "Where the asymmetry is near 1, Vzz's sign and axis say little.", "The remaining notes are on the crystal's structure and ground state.", "The crystal's relaxation began in space group P312 with 9 atoms in the primitive cell, and didn't keep that symmetry.", "The magnetic order is undecided, since the lowest states are too close to rank with confidence.", "The gap depends on the order: in r²SCAN+U and on the same k-points, another state, with opposed spins and no net moment, has a gap that is 0.10 eV wider.", "The electrons with a U may settle in several states, and this is the lowest that a search found in this cell."]}, "run_times": {"this_property": ["r²SCAN+U single point with electric field gradients (9 atoms, 384 k-points, spin-polarised): 30 s on 16 vCPUs (AMD EPYC).", "r²SCAN+U single point (9 atoms, 384 k-points, spin-polarised): 41 s on 16 vCPUs (AMD EPYC).", "Together these used 19 vCPU-minutes."]}}